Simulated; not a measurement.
{"formula": "PdPtCuGe", "space_group": "F-43m", "property": "relaxed structure and formation energy", "method": {"name": "r²SCAN", "program": "our DFT code", "known_error": "On alloys and other crystals with few anions or none in our tests, it missed measured formation enthalpies by 0.05 eV per atom and volumes by 1.5% on average. Its competing phases and elements may have used any of our builds. Put on one zero, their energies agreed within 0.13 meV per atom in nine of ten, but about one magnetic run in fifty ended in another state."}, "notes": ["A learned potential took the relaxation's first steps, and DFT finished it. No distortion of lower symmetry was looked for, except any that an order of spins or orbitals brings, so the crystal may be unstable against one.", "The values with spin–orbit coupling rest on a further run, with no atom moved. All the others leave it out. In our tests on six compounds, our DFT code and VASP differed by 0.01 eV per atom on average in the coupling's effect on the formation energy.", "The hull is built from a list of measured and predicted phases of these elements, in the same method. Most of those were relaxed by a learned potential and then loosely by DFT, which in a few left the potential's cell as it was.", "In our tests the cohesive energies of 22 transition metals missed by 0.4 eV per atom on average, and a compound carries its elements' errors in proportion.", "The states at the Fermi level are averaged over about 0.1 eV.", "The formation energy is relative to fcc Pd (ferromagnetic in r²SCAN, unlike the real metal; the moments lower that metal by about 10 meV per Pd atom), fcc Pt, fcc Cu and diamond Ge.", "Our list of phases has no other structure of this formula, so none was compared."], "structure": {"cell": {"a": 6.077}, "sites": [["Pd", "4a", 0, 0, 0], ["Pt", "4b", 0.5, 0.5, 0.5], ["Cu", "4c", 0.25, 0.25, 0.25], ["Ge", "4d", 0.75, 0.75, 0.75]], "relaxed_in": "r²SCAN", "before_relaxation": {"source": "a calculated one from the Alexandria database", "space_group": "F-43m", "cell": {"a": 6.148}, "sites": [["Pd", "4a", 0, 0, 0], ["Pt", "4b", 0.5, 0.5, 0.5], ["Cu", "4c", 0.25, 0.25, 0.25], ["Ge", "4d", 0.75, 0.75, 0.75]]}}, "values": {"formation_energy_eV_per_atom": -0.278, "energy_above_hull_meV_per_atom": 107, "cohesive_energy_eV_per_atom": 4.67, "band_gap_eV": 0.0, "states_at_fermi_level_per_eV_per_atom": 0.45, "unenhanced_sommerfeld_coefficient_mJ_per_K2_per_mol_of_atoms": 1.07, "density_g_per_cm3": 12.95, "volume_Å3_per_atom": 14.03, "magnetic_order": "none", "formation_energy_with_spin_orbit_eV_per_atom": -0.263, "band_gap_with_spin_orbit_eV": 0.0, "states_at_fermi_level_with_spin_orbit_per_eV_per_atom": 0.46, "dimensions_of_bonding": 3, "is_polar": false, "nearest_neighbours_Å": {"Pd–Cu": 2.63, "Pd–Ge": 2.63, "Pt–Cu": 2.63}, "neighbours": {"Pd": "4 Cu at 2.63 Å, 4 Ge at 2.63 Å and 6 Pt at 3.04 Å", "Pt": "4 Cu at 2.63 Å, 4 Ge at 2.63 Å and 6 Pd at 3.04 Å", "Cu": "4 Pt at 2.63 Å, 4 Pd at 2.63 Å and 6 Ge at 3.04 Å", "Ge": "4 Pd at 2.63 Å, 4 Pt at 2.63 Å and 6 Cu at 3.04 Å"}, "lowest_mixture_of_other_formulas": [{"formula": "PtCu3", "space_group": "Pm-3m", "share_of_atoms": 0.333, "formation_energy_eV_per_atom": -0.158, "structure_is_from": "the Materials Project"}, {"formula": "Pd2Ge", "space_group": "P-62m", "share_of_atoms": 0.25, "formation_energy_eV_per_atom": -0.522, "structure_is_from": "the Materials Project"}, {"formula": "PdPtGe", "space_group": "P-62m", "share_of_atoms": 0.25, "formation_energy_eV_per_atom": -0.497, "structure_is_from": "Alexandria"}, {"formula": "PtGe", "space_group": "Pnma", "share_of_atoms": 0.167, "formation_energy_eV_per_atom": -0.471, "structure_is_from": "the Materials Project"}], "energy_above_that_mixture_meV_per_atom": 107}, "notes_on_the_results": {"notes": ["No lower state came from starting with parallel or opposed spins."]}, "run_times": {"relaxation_and_ground_state": ["The learned potential PET-MAD, first guess at the structure, which DFT may not use (4 atoms): 10 s on 4 vCPUs (Intel Xeon).", "Our DFT code, r²SCAN single point, 7 runs: from 5 s (4 atoms, 8×8×8 k-mesh, light settings) to 15 s (8 atoms, 256 k-points, spin-polarised, light settings) on 4 vCPUs, summing to 57 s.", "Our DFT code, r²SCAN relaxation, 2 runs (4 atoms, 4 steps): 7 s (9×9×9 k-mesh) and 15 s (16×16×16 k-mesh) on 4 vCPUs (AMD EPYC).", "Our DFT code, r²SCAN single point with band energies (4 atoms, 9×9×9 k-mesh, bands at 132 k-points): 7 s on 4 vCPUs (AMD EPYC).", "Our DFT code, r²SCAN single point with density of states (4 atoms, 14×14×14 k-mesh): 11 s on 4 vCPUs (Intel Xeon).", "Our DFT code, r²SCAN+SOC single point with density of states (4 atoms, 14×14×14 k-mesh): 18 s on 16 vCPUs (Intel Xeon).", "Together these used 12 vCPU-minutes."]}}